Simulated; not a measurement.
{"material": "amorphous As₂₄Sb₇S₆₉", "nominal_atomic_percent": {"As": 24.0, "S": 69.0, "Sb": 7.0}, "how_its_cells_were_made": "A learned potential (a NEP) cooled 6 melts of about 100 atoms (starting temperature 1200 K) at 0.7 K/ps, under 0.3 GPa, and another, PET-MAD, annealed them. VASP, in r²SCAN+rVV10 without spin, then relaxed each glass's atoms and volume at 0 K. The melts were cooled under a load, which was chosen to bring six trial glasses near their measured densities. So fast a quench leaves more disorder than a real glass has, and the composition may really crystallise or unmix.", "cell": "Number 3 of 6. One cell's values scatter about the glass's.", "atoms_in_the_cell": {"As": 23, "S": 67, "Sb": 7}, "structure": {"method": "A learned potential's quench, last relaxed in r²SCAN+rVV10 by our DFT code.", "cubic_cell_side_angstrom": 13.871, "positions_angstrom": {"As": [[2.71, 12.35, 11.22], [5.62, 3.45, 2.46], [2.83, 7.12, 3.42], [4.74, 10.2, 2.7], [3.41, 9.1, 9.27], [11.63, 0.94, 3.11], [12.94, 0.06, 13.61], [12.6, 2.96, 11.22], [9.72, 5.14, 7.31], [11.12, 11.6, 5.63], [7.38, 8.74, 1.56], [8.14, 1.2, 2.28], [8.27, 8.98, 9.37], [2.39, 1.69, 8.17], [6.85, 6.28, 10.41], [1.35, 12.7, 5.74], [1.48, 5.13, 12.16], [12.41, 6.87, 11.46], [10.58, 5.57, 2.11], [12.86, 9.77, 3.56], [12.48, 8.26, 0.64], [13.16, 5.46, 5.57], [7.1, 12.08, 6.81]], "S": [[10.75, 9.72, 4.46], [6.8, 1.19, 8.28], [6.2, 3.93, 4.59], [7.4, 12.99, 1.51], [6.62, 0.79, 11.93], [13.8, 7.56, 6.2], [8.19, 10.13, 6.09], [0.89, 12.6, 13.86], [3.42, 5.85, 1.59], [0.76, 7.27, 11.84], [8.06, 10.32, 12.61], [11.72, 8.81, 12.44], [3.04, 13.38, 7.91], [12.02, 10.54, 7.45], [13.56, 6.07, 3.38], [3.97, 2.13, 9.81], [5.63, 2.77, 8.83], [8.75, 3.54, 10.35], [7.56, 8.53, 7.16], [6.17, 5.97, 12.6], [5.57, 12.44, 5.24], [0.82, 11.48, 12.15], [12.99, 11.95, 4.27], [4.27, 10.39, 7.57], [3.87, 10.43, 11.06], [1.64, 12.66, 9.24], [12.41, 1.7, 9.3], [5.91, 11.25, 8.53], [8.34, 8.44, 13.38], [9.07, 12.7, 9.27], [4.57, 8.42, 4.1], [6.29, 8.49, 10.32], [9.03, 11.79, 1.48], [1.99, 8.52, 1.79], [0.18, 1.56, 12.3], [3.53, 2.36, 6.36], [10.17, 0.94, 12.0], [8.62, 0.65, 4.42], [5.12, 1.27, 2.94], [0.1, 0.67, 6.21], [3.38, 5.58, 11.01], [2.48, 13.49, 4.11], [10.2, 2.9, 7.06], [9.71, 5.76, 5.1], [7.47, 4.99, 7.39], [12.26, 12.11, 8.75], [4.87, 4.5, 12.0], [3.38, 3.94, 2.35], [10.23, 1.25, 1.37], [13.52, 0.84, 1.81], [12.09, 3.06, 3.81], [5.29, 9.08, 0.79], [10.65, 7.83, 1.94], [8.61, 5.38, 0.87], [2.49, 10.39, 2.4], [12.21, 7.56, 9.32], [0.5, 4.13, 10.35], [7.33, 6.41, 2.09], [12.16, 2.99, 7.73], [1.28, 9.54, 8.66], [9.57, 11.5, 13.37], [11.99, 4.85, 0.46], [7.05, 2.28, 13.29], [1.15, 4.39, 6.19], [9.03, 6.97, 10.23], [12.5, 10.39, 1.4], [10.75, 11.97, 10.16]], "Sb": [[8.41, 1.08, 10.26], [1.54, 2.2, 4.84], [7.3, 6.14, 5.17], [9.34, 3.12, 12.7], [0.63, 7.16, 8.52], [6.22, 1.02, 5.18], [13.65, 3.96, 2.11]]}}, "density": {"method": "The volume that VASP's r²SCAN+rVV10 gave after the learned potential's quench.", "known_error": "It was about 4% under the measured density in 32 chalcogenide glasses and films.", "g_per_cm3": 2.94}, "thermal_conductivity": {"method": "Calculated by the harmonic theory of Allen and Feldman, in r²SCAN+rVV10 without spin, by our plane-wave PAW DFT code. That relaxed the cell's atoms again at its volume, to 0.003 eV/Å, and found its force constants by perturbation theory, at 300 eV and Γ. They were interpolated to 4×4×4 wavevectors, with the long-ranged forces of the Born charges. A mode's diffusivity sums its couplings to the others by the heat flux, and we gave that sum's delta function a Gaussian's standard deviation of 0.57 meV, which is four spacings of the lower half of the modes. The modes have Bose–Einstein statistics, and the structure is frozen at every temperature. Anharmonicity, the long free paths of sound waves, any electrons' heat and a film's interfaces are left out.", "known_error": "It usually reads low, and it failed its check on changes. For about 35 chalcogenide glasses and films at room temperature, it gave a median of about 0.75 of the measured value, and 0.6 to 1.15 for eight in ten. Most bulk selenides read about 0.7, as did Ge₂Sb₂Te₅, the best-measured film, while one laboratory's films and two Te-rich glasses mostly read high. It followed the changes among bulk Ge–Ga–Se glasses, but among like tellurides it did worse than assuming none. Other temperatures are unchecked, and many such glasses soften or crystallise below 600 K.", "cautions": ["Some of these results are doubtful; see the notes after them."], "at_300_k_w_per_m_k": 0.185, "along_x_y_and_z_at_300_k_w_per_m_k": [0.172, 0.189, 0.194], "by_temperature_w_per_m_k": {"100 K": 0.157, "150 K": 0.171, "200 K": 0.178, "250 K": 0.182, "300 K": 0.185, "400 K": 0.187, "500 K": 0.189, "600 K": 0.189}, "notes_on_the_results": {"cautions": ["In this cell, some interpolated modes away from Γ are imaginary, and are left out."]}}, "run_times": ["r²SCAN+rVV10 relaxation, perturbation theory with a field and Allen–Feldman sums in our DFT code (97 atoms): 792 s on 16 vCPUs (AMD EPYC)."]}